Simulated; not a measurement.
{"formula": "LaFeSiN", "space_group": "P4/nmm", "property": "band gap", "method": {"name": "HSE06, without phonons or spin–orbit coupling", "program": "dft", "known_error": "In our tests HSE06 left no gap in two magnets that are measured to have one of about 1 eV or more."}, "notes": ["The calculation keeps the crystal's symmetry, so it could miss a gap that needs orbitals or charges to order, or atoms to pair.", "The remaining notes are on the crystal's structure and ground state.", "r²SCAN can give a metal moments that are too large, or that the real one lacks, and can choose the wrong order."], "structure": {"origin_choice": 2, "cell": {"a": 3.797, "c": 8.634}, "sites": [["La", "2c", 0.25, 0.25, 0.3436], ["Fe", "2a", 0.75, 0.25, 0], ["Si", "2c", 0.25, 0.25, 0.839], ["N", "2c", 0.25, 0.25, 0.6336]], "relaxed_in": "r²SCAN", "starting_structure": "a guess, made by putting other elements into another crystal's structure, and relaxing or resizing it with learned potentials"}, "values": {"band_gap_eV": 0.0}, "ground_state": {"method": "r²SCAN", "program": "dft", "energy_above_hull_meV_per_atom": 0, "band_gap_eV": 0.0, "magnetic_order": "ferromagnetic"}, "notes_on_the_results": {"notes": ["Neither spin has a gap at the Fermi level in HSE06."]}, "run_times": {"this_property": ["HSE06 single point with band energies, 2 runs (8 atoms, 128 k-points, bands at 5 k-points, spin-polarised): 3.0 to 4.4 min each on 16 vCPUs (AMD EPYC).", "PBEsol+U single point, 4 runs (8 atoms, 18 k-points, spin-polarised): 6 to 9 s each on 4 vCPUs (AMD EPYC), summing to 31 s.", "PBEsol+U search for the lowest filling of the orbitals (8 atoms, 18 k-points, spin-polarised, light settings): 23 s on 4 vCPUs (AMD EPYC).", "Together these used 2.0 vCPU-hours."]}}